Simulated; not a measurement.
{"material": "In₀.₀₆₂₅Al₀.₄₃₇₅Ga₀.₅N/GaN on GaN(10−10)", "family": "junctions of wurtzite nitrides and oxides", "design": {"substrate": "GaN", "face": "10-10", "first": "In0.0625Al0.4375Ga0.5N", "second": "GaN"}, "junction": "In₀.₀₆₂₅Al₀.₄₃₇₅Ga₀.₅N/GaN on GaN(10−10)", "substrate": "GaN", "face": "10-10", "method": "VASP. Each layer is strained to the substrate's lattice and relaxed in r²SCAN+rVV10. Its band edges are HSE06's, plus the shift that spin–orbit coupling gives the valence edge in r²SCAN. A superlattice of the two, relaxed in r²SCAN, lines them up. An alloy's conduction edge is the centre of its lowest unfolded valley.", "check_against_measurements": {"summary": "Against ten measured wurtzite junctions, all with GaN or ZnO as one side, changes in the barrier for holes were worse than predicting none. That comes from ScAlN on GaN, which missed a second-hand value (Jin et al., 2020, as quoted by Lonergan et al., 2026) by 0.79 eV. Our DFT code gives the same barrier within 0.01, and the cause is unchecked. Scandium was left out of these rules after that was seen. The other nine missed by 0.07 on average, where their measured barriers average only 0.11 and none is over 0.25, so they miss the bar too. Of four barriers for electrons, two came out at about half the measured value, and one at over twice it. Larger barriers are unchecked, and the gaps weren't scored.", "properties": {"barrier for electrons": {"bar": "missed, with only four measured junctions against the six needed, which were 0.18 eV off on barriers that average 0.33", "least_change_taken_as_resolved": "0.35 eV"}, "barrier for holes": {"bar": "missed, with an error in a change of 0.25 eV, or 0.09 without one junction with scandium, where predicting no change has 0.17 and the bar is half of that", "least_change_taken_as_resolved": "0.35 eV"}}, "failed": {"barrier for holes, counting one junction with scandium, which was then left out of the family": "an error in a change of 0.25 eV, against a bar of 0.09 and 0.17 for predicting no change"}}, "limits": "The atoms are at rest and the interfaces abrupt. Each layer is taken as coherent and uniform, whether or not it could be grown so. This method's gaps are mostly too small, by up to about 0.3 eV in cubic III–V compounds, 0.5 in cubic II–VI ones and 0.9 in ZnO, so it can close a narrow gap that is really open. An alloy's small cell can split its top valence bands without any strain, which lifts its valence edge. The small cell also mixes the valleys, so the conduction edge can lie 0.3 eV above the cell's lowest level, and is then uncertain by about 0.1.", "definition": "A barrier is the step in energy that a carrier meets in passing from the first layer into the second, as the mean of the superlattice's two interfaces. For electrons it is the second layer's conduction edge less the first's, and for holes the first layer's valence edge less the second's.", "barriers_eV": {"HSE06": {"electrons": -0.269, "holes": -0.237}, "HSE06 with spin–orbit coupling": {"electrons": -0.269, "holes": -0.238}}, "alignment_as_calculated": "of type I, with both carriers in the second layer, though its smaller barrier is near enough to zero for the method's error to change the type", "first_layer": {"material": "In0.0625Al0.4375Ga0.5N", "cell": "one special quasirandom structure of 32 atoms", "unstrained_a_by_Vegards_law_A": 3.169, "mean_strain_in_plane_percent": 0.78, "strain_along_growth_axis_percent": -0.44, "mean_tensile_stress_in_plane_GPa": 2.9, "mean_bond_lengths_A": {"Al–N": 1.906, "Ga–N": 1.956, "In–N": 2.097}, "band_gap_eV": {"HSE06": 3.731, "HSE06 with spin–orbit coupling": 3.73}, "HSE06_valleys_above_conduction_edge_eV": {"Γ": [0.0], "U": [1.78, 1.75, 1.77], "K": [2.32], "M": [2.74, 2.56, 2.71]}, "r2SCAN_splitting_of_top_two_valence_bands_by_strain_and_the_cells_low_symmetry_eV": 0.06, "structure_before_relaxing": {"cell_A": [[10.362, 0.0, 0.0], [0.0, 6.364, 0.0], [0.0, -3.182, 5.463]], "symbols": ["In", "N", "Ga", "N", "Al", "N", "Ga", "N", "Al", "N", "Al", "N", "Al", "N", "Al", "N", "Al", "N", "Ga", "N", "Al", "N", "Ga", "N", "Ga", "N", "Ga", "N", "Ga", "N", "Ga", "N"], "positions_A": [[1.295, 0.0, 1.821], [3.238, 0.0, 1.821], [3.886, 1.591, 0.911], [0.648, 1.591, 0.911], [1.295, -1.591, 4.553], [3.238, -1.591, 4.553], [3.886, 0.0, 3.642], [0.648, 0.0, 3.642], [1.295, 3.182, 1.821], [3.238, 3.182, 1.821], [3.886, 4.773, 0.911], [0.648, 4.773, 0.911], [1.295, 1.591, 4.553], [3.238, 1.591, 4.553], [3.886, 3.182, 3.642], [0.648, 3.182, 3.642], [6.476, 0.0, 1.821], [8.419, 0.0, 1.821], [9.067, 1.591, 0.911], [5.829, 1.591, 0.911], [6.476, -1.591, 4.553], [8.419, -1.591, 4.553], [9.067, 0.0, 3.642], [5.829, 0.0, 3.642], [6.476, 3.182, 1.821], [8.419, 3.182, 1.821], [9.067, 4.773, 0.911], [5.829, 4.773, 0.911], [6.476, 1.591, 4.553], [8.419, 1.591, 4.553], [9.067, 3.182, 3.642], [5.829, 3.182, 3.642]]}, "structure_after_relaxing": {"cell_A": [[10.362, 0.0, 0.0], [0.0, 6.364, 0.0], [0.0, -3.182, 5.464]], "symbols": ["In", "N", "Ga", "N", "Al", "N", "Ga", "N", "Al", "N", "Al", "N", "Al", "N", "Al", "N", "Al", "N", "Ga", "N", "Al", "N", "Ga", "N", "Ga", "N", "Ga", "N", "Ga", "N", "Ga", "N"], "positions_A": [[1.319, 0.004, 1.817], [3.434, -0.032, 1.799], [3.926, 1.61, 0.898], [0.628, 1.721, 0.844], [1.285, -1.578, 4.559], [3.201, -1.618, 4.535], [3.925, -0.004, 3.668], [0.629, 0.002, 3.791], [1.295, 3.185, 1.81], [3.23, 3.217, 1.831], [3.911, 4.756, 0.901], [0.634, 4.648, 0.844], [1.295, 1.58, 4.561], [3.229, 1.619, 4.573], [3.843, 3.185, 3.646], [0.72, 3.183, 3.649], [6.454, -0.009, 1.816], [8.381, -0.005, 1.815], [9.032, 1.602, 0.899], [5.888, 1.565, 0.89], [6.46, -1.603, 4.547], [8.359, -1.608, 4.54], [9.034, -0.007, 3.659], [5.887, -0.036, 3.638], [6.456, 3.186, 1.834], [8.406, 3.183, 1.833], [9.047, 4.759, 0.904], [5.811, 4.793, 0.926], [6.456, 1.605, 4.548], [8.407, 1.604, 4.542], [9.091, 3.186, 3.647], [5.758, 3.219, 3.668]]}}, "second_layer": {"material": "GaN", "cell": "four atoms", "unstrained_a_by_Vegards_law_A": 3.182, "mean_strain_in_plane_percent": 0.0, "strain_along_growth_axis_percent": -0.0, "mean_tensile_stress_in_plane_GPa": 0.0, "mean_bond_lengths_A": {"Ga–N": 1.947}, "band_gap_eV": {"HSE06": 3.224, "HSE06 with spin–orbit coupling": 3.222}, "HSE06_valleys_above_conduction_edge_eV": {"Γ": [-0.0], "U": [2.18, 2.18, 2.18], "K": [3.11], "M": [3.15, 3.15, 3.15]}, "r2SCAN_splitting_of_top_two_valence_bands_eV": 0.004, "structure_before_relaxing": {"cell_A": [[5.181, 0.0, 0.0], [0.0, 3.182, 0.0], [0.0, -1.591, 2.756]], "symbols": ["Ga", "N", "Ga", "N"], "positions_A": [[1.295, 0.0, 1.837], [3.238, 0.0, 1.837], [3.886, 1.591, 0.919], [0.648, 1.591, 0.919]]}, "structure_after_relaxing": {"cell_A": [[5.181, 0.0, 0.0], [0.0, 3.182, 0.0], [0.0, -1.591, 2.756]], "symbols": ["Ga", "N", "Ga", "N"], "positions_A": [[1.291, 0.0, 1.837], [3.243, 0.0, 1.837], [3.881, 1.591, 0.919], [0.652, 1.591, 0.919]]}}, "superlattice_before_relaxing": {"cell_A": [[10.362, 0.0, 0.0], [0.0, 6.364, 0.0], [0.0, 0.0, 21.952]], "symbols": ["In", "N", "Ga", "N", "Al", "N", "Ga", "N", "Al", "N", "Al", "N", "Al", "N", "Al", "N", "Al", "N", "Ga", "N", "Al", "N", "Ga", "N", "Ga", "N", "Ga", "N", "Ga", "N", "Ga", "N", "In", "N", "Ga", "N", "Al", "N", "Ga", "N", "Al", "N", "Al", "N", "Al", "N", "Al", "N", "Al", "N", "Ga", "N", "Al", "N", "Ga", "N", "Ga", "N", "Ga", "N", "Ga", "N", "Ga", "N", "Ga", "N", "Ga", "N", "Ga", "N", "Ga", "N", "Ga", "N", "Ga", "N", "Ga", "N", "Ga", "N", "Ga", "N", "Ga", "N", "Ga", "N", "Ga", "N", "Ga", "N", "Ga", "N", "Ga", "N", "Ga", "N", "Ga", "N", "Ga", "N", "Ga", "N", "Ga", "N", "Ga", "N", "Ga", "N", "Ga", "N", "Ga", "N", "Ga", "N", "Ga", "N", "Ga", "N", "Ga", "N", "Ga", "N", "Ga", "N", "Ga", "N", "Ga", "N"], "positions_A": [[1.319, 0.004, 1.817], [3.434, 6.332, 1.799], [3.926, 1.61, 0.898], [0.628, 1.721, 0.844], [1.285, 4.786, 4.559], [3.201, 4.746, 4.535], [3.925, 6.36, 3.668], [0.629, 0.002, 3.791], [1.295, 3.185, 1.81], [3.23, 3.217, 1.831], [3.911, 4.756, 0.901], [0.634, 4.648, 0.844], [1.295, 1.58, 4.561], [3.229, 1.619, 4.573], [3.843, 3.185, 3.646], [0.72, 3.183, 3.649], [6.454, 6.355, 1.816], [8.381, 6.359, 1.815], [9.032, 1.602, 0.899], [5.888, 1.565, 0.89], [6.46, 4.761, 4.547], [8.359, 4.756, 4.54], [9.034, 6.357, 3.659], [5.887, 6.328, 3.638], [6.456, 3.186, 1.834], [8.406, 3.183, 1.833], [9.047, 4.759, 0.904], [5.811, 4.793, 0.926], [6.456, 1.605, 4.548], [8.407, 1.604, 4.542], [9.091, 3.186, 3.647], [5.758, 3.219, 3.668], [1.319, 3.186, 7.282], [3.434, 3.15, 7.263], [3.926, 4.792, 6.363], [0.628, 4.903, 6.308], [1.285, 1.604, 10.023], [3.201, 1.564, 10.0], [3.925, 3.178, 9.133], [0.629, 3.184, 9.255], [1.295, 0.003, 7.274], [3.23, 0.035, 7.295], [3.911, 1.574, 6.366], [0.634, 1.466, 6.309], [1.295, 4.762, 10.025], [3.229, 4.801, 10.037], [3.843, 0.003, 9.11], [0.72, 0.001, 9.113], [6.454, 3.173, 7.281], [8.381, 3.177, 7.279], [9.032, 4.784, 6.364], [5.888, 4.747, 6.354], [6.46, 1.579, 10.011], [8.359, 1.574, 10.004], [9.034, 3.175, 9.124], [5.887, 3.146, 9.103], [6.456, 0.004, 7.299], [8.406, 0.001, 7.297], [9.047, 1.577, 6.369], [5.811, 1.611, 6.391], [6.456, 4.787, 10.013], [8.407, 4.786, 10.006], [9.091, 0.004, 9.111], [5.758, 0.037, 9.133], [1.291, 0.0, 12.766], [3.243, -0.0, 12.766], [3.881, 1.591, 11.848], [0.652, 1.591, 11.848], [1.291, 4.773, 15.522], [3.243, 4.773, 15.522], [3.881, 6.364, 14.603], [0.652, 0.0, 14.603], [1.291, 3.182, 18.277], [3.243, 3.182, 18.277], [3.881, 4.773, 17.359], [0.652, 4.773, 17.359], [1.291, 1.591, 21.033], [3.243, 1.591, 21.033], [3.881, 3.182, 20.114], [0.652, 3.182, 20.115], [1.291, 3.182, 12.766], [3.243, 3.182, 12.766], [3.881, 4.773, 11.848], [0.652, 4.773, 11.848], [1.291, 1.591, 15.522], [3.243, 1.591, 15.522], [3.881, 3.182, 14.603], [0.652, 3.182, 14.603], [1.291, 0.0, 18.277], [3.243, -0.0, 18.277], [3.881, 1.591, 17.359], [0.652, 1.591, 17.359], [1.291, 4.773, 21.033], [3.243, 4.773, 21.033], [3.881, 6.364, 20.114], [0.652, -0.0, 20.115], [6.472, 0.0, 12.766], [8.424, -0.0, 12.766], [9.062, 1.591, 11.848], [5.833, 1.591, 11.848], [6.472, 4.773, 15.522], [8.424, 4.773, 15.522], [9.062, 6.364, 14.603], [5.833, 0.0, 14.603], [6.472, 3.182, 18.277], [8.424, 3.182, 18.277], [9.062, 4.773, 17.359], [5.833, 4.773, 17.359], [6.472, 1.591, 21.033], [8.424, 1.591, 21.033], [9.062, 3.182, 20.114], [5.833, 3.182, 20.115], [6.472, 3.182, 12.766], [8.424, 3.182, 12.766], [9.062, 4.773, 11.848], [5.833, 4.773, 11.848], [6.472, 1.591, 15.522], [8.424, 1.591, 15.522], [9.062, 3.182, 14.603], [5.833, 3.182, 14.603], [6.472, 0.0, 18.277], [8.424, -0.0, 18.277], [9.062, 1.591, 17.359], [5.833, 1.591, 17.359], [6.472, 4.773, 21.033], [8.424, 4.773, 21.033], [9.062, 6.364, 20.114], [5.833, -0.0, 20.115]]}, "superlattice_after_relaxing": {"cell_A": [[10.362, 0.0, 0.0], [0.0, 6.364, 0.0], [0.0, 0.0, 21.952]], "symbols": ["In", "N", "Ga", "N", "Al", "N", "Ga", "N", "Al", "N", "Al", "N", "Al", "N", "Al", "N", "Al", "N", "Ga", "N", "Al", "N", "Ga", "N", "Ga", "N", "Ga", "N", "Ga", "N", "Ga", "N", "In", "N", "Ga", "N", "Al", "N", "Ga", "N", "Al", "N", "Al", "N", "Al", "N", "Al", "N", "Al", "N", "Ga", "N", "Al", "N", "Ga", "N", "Ga", "N", "Ga", "N", "Ga", "N", "Ga", "N", "Ga", "N", "Ga", "N", "Ga", "N", "Ga", "N", "Ga", "N", "Ga", "N", "Ga", "N", "Ga", "N", "Ga", "N", "Ga", "N", "Ga", "N", "Ga", "N", "Ga", "N", "Ga", "N", "Ga", "N", "Ga", "N", "Ga", "N", "Ga", "N", "Ga", "N", "Ga", "N", "Ga", "N", "Ga", "N", "Ga", "N", "Ga", "N", "Ga", "N", "Ga", "N", "Ga", "N", "Ga", "N", "Ga", "N", "Ga", "N", "Ga", "N", "Ga", "N"], "positions_A": [[1.312, -0.0, 1.809], [3.428, 6.331, 1.803], [3.926, 1.617, 0.92], [0.621, 1.738, 0.867], [1.286, 4.785, 4.572], [3.2, 4.747, 4.542], [3.921, 6.36, 3.674], [0.634, 0.002, 3.797], [1.302, 3.188, 1.829], [3.232, 3.222, 1.849], [3.924, 4.752, 0.924], [0.614, 4.63, 0.864], [1.296, 1.582, 4.572], [3.229, 1.619, 4.576], [3.843, 3.186, 3.66], [0.721, 3.184, 3.662], [6.461, 6.352, 1.833], [8.386, 6.361, 1.814], [9.035, 1.609, 0.902], [5.88, 1.565, 0.945], [6.462, 4.761, 4.558], [8.361, 4.757, 4.547], [9.038, 6.358, 3.663], [5.887, 6.324, 3.65], [6.457, 3.192, 1.855], [8.402, 3.184, 1.839], [9.036, 4.756, 0.898], [5.822, 4.797, 0.934], [6.457, 1.603, 4.555], [8.409, 1.605, 4.548], [9.092, 3.187, 3.652], [5.758, 3.222, 3.685], [1.307, 3.185, 7.329], [3.423, 3.146, 7.262], [3.922, 4.789, 6.368], [0.631, 4.896, 6.324], [1.289, 1.573, 10.05], [3.197, 1.558, 9.988], [3.923, 3.174, 9.128], [0.624, 3.179, 9.325], [1.295, 0.004, 7.277], [3.23, 0.037, 7.286], [3.908, 1.575, 6.365], [0.637, 1.473, 6.322], [1.287, 4.79, 10.046], [3.205, 4.805, 9.976], [3.843, 0.008, 9.093], [0.711, 0.002, 9.108], [6.456, 3.173, 7.283], [8.387, 3.178, 7.295], [9.035, 4.784, 6.373], [5.887, 4.744, 6.362], [6.454, 1.578, 10.006], [8.354, 1.57, 10.025], [9.028, 3.174, 9.149], [5.888, 3.145, 9.099], [6.454, 0.004, 7.299], [8.404, 0.002, 7.303], [9.049, 1.578, 6.377], [5.809, 1.613, 6.396], [6.459, 4.785, 10.007], [8.413, 4.79, 10.026], [9.085, 0.005, 9.118], [5.758, 0.035, 9.132], [1.293, 0.002, 12.77], [3.246, 0.002, 12.762], [3.88, 1.585, 11.827], [0.66, 1.573, 11.823], [1.293, 4.773, 15.507], [3.246, 4.772, 15.514], [3.885, 6.365, 14.597], [0.651, 0.0, 14.598], [1.295, 3.183, 18.245], [3.247, 3.185, 18.277], [3.883, 4.775, 17.354], [0.653, 4.778, 17.342], [1.289, 1.62, 21.007], [3.247, 1.597, 21.043], [3.881, 3.188, 20.118], [0.654, 3.186, 20.061], [1.286, 3.179, 12.742], [3.242, 3.179, 12.746], [3.869, 4.778, 11.826], [0.67, 4.79, 11.825], [1.293, 1.591, 15.509], [3.245, 1.592, 15.518], [3.881, 3.181, 14.588], [0.655, 3.181, 14.585], [1.292, -0.001, 18.273], [3.245, -0.003, 18.286], [3.882, 1.59, 17.36], [0.654, 1.587, 17.344], [1.299, 4.746, 21.012], [3.266, 4.768, 21.093], [3.879, 6.359, 20.131], [0.662, -0.002, 20.12], [6.466, 0.004, 12.749], [8.421, -0.001, 12.768], [9.061, 1.585, 11.844], [5.84, 1.591, 11.793], [6.471, 4.772, 15.509], [8.423, 4.772, 15.513], [9.061, 6.364, 14.601], [5.835, 0.003, 14.591], [6.47, 3.182, 18.275], [8.421, 3.182, 18.263], [9.062, 4.773, 17.349], [5.834, 4.774, 17.351], [6.475, 1.59, 21.037], [8.425, 1.594, 21.012], [9.064, 3.184, 20.095], [5.833, 3.181, 20.117], [6.469, 3.176, 12.745], [8.427, 3.181, 12.759], [9.072, 4.778, 11.854], [5.821, 4.771, 11.841], [6.471, 1.592, 15.515], [8.423, 1.592, 15.516], [9.063, 3.181, 14.596], [5.834, 3.179, 14.587], [6.472, -0.0, 18.276], [8.426, -0.0, 18.27], [9.063, 1.591, 17.351], [5.833, 1.59, 17.354], [6.466, 4.774, 21.039], [8.415, 4.77, 21.013], [9.066, 6.362, 20.107], [5.831, 0.001, 20.115]]}, "run_times": ["r²SCAN+rVV10 relaxation of a strained layer in VASP, 2 runs (4 to 32 atoms): 87 to 1,293 s each on 16 vCPUs (Intel Xeon).", "r²SCAN and HSE06 levels of a strained layer in VASP, 2 runs (4 to 32 atoms): 257 to 1,724 s each on 16 vCPUs (AMD EPYC, Intel Xeon).", "r²SCAN levels of a strained layer, without and with spin–orbit coupling, in VASP, 2 runs (4 to 32 atoms): 47 to 937 s each on 16 vCPUs (AMD EPYC).", "r²SCAN relaxation of the superlattice in VASP, 2 runs (128 atoms): 3,603 to 5,683 s each on 60 vCPUs (AMD EPYC)."]}